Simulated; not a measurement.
{"formula": "Ti5Bi2", "space_group": "C2/m", "property": "magnetic moments under pressure", "method": {"name": "r²SCAN, from cells of slightly less and more volume with the shape and atoms relaxed, at 0 K", "program": "dft", "known_error": "In our tests of r²SCAN on three strongly magnetic metals, the net moment's fall with pressure was within 12% of the measured one in two of them, but three times too small in YFe₂, and in 29 crystals whose d ln m/d ln V was 1 or more, another meta-GGA found no magnetic order in half, and typically differed by a factor of two in the rest."}, "notes": ["The values leave out spin–orbit coupling.", "The remaining notes are on the crystal's structure and ground state.", "r²SCAN can give a metal moments that are too large, or that the real one lacks, and can choose the wrong order."], "structure": {"cell": {"a": 9.838, "b": 3.748, "c": 7.275, "beta": 96.22}, "sites": [["Ti", "2a", 0, 0, 0], ["Ti", "4i", 0.14, 0, 0.4242], ["Ti", "4i", 0.3004, 0, 0.867], ["Bi", "4i", 0.4151, 0, 0.2749]], "relaxed_in": "r²SCAN", "starting_structure": "a calculated one from the Alexandria database"}, "values": {"log_moment_slope_with_log_volume": 4.94, "hydrostatic_bulk_modulus_GPa": 106}, "ground_state": {"method": "r²SCAN", "program": "dft", "energy_above_hull_meV_per_atom": 48, "magnetic_order": "antiferromagnetic"}, "notes_on_the_results": {"notes": ["With 2% less and more volume (steps of 0.02 in ln V), and the shape and atoms relaxed, in the same magnetic order, the pressure changes by +2.22 and −2.01 GPa, which is a bulk modulus of 106 GPa. Each 1% of volume changes a by 0.35%, b by 0.33% and c by 0.31%, and the angles too.", "The integral of the spin density's size, which is 0.41 μB per atom, changes by −8.64% when squeezed and by +11.11% when stretched, so d ln m/d ln V is 4.94."]}, "run_times": {"this_property": ["r²SCAN relaxation in a fixed cell, 9 runs (14 atoms, 384 k-points, spin-polarised): from 2.9 min (2 steps) to 6.4 min (3 steps) on 16 vCPUs (Intel Xeon), summing to 40 min."]}}